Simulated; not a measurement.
{"formula": "NH4CsF2", "space_group": "Pnma", "property": "point defect", "of": {"defect": "N vacancy"}, "method": {"name": "HSE06 supercell at one k-point, with the atoms held where r²SCAN left them after a search in PBEsol, and corrected for its size", "program": "VASP 6.6.1, with our DFT code for the band gap and the permittivities, and pydefect 0.10.1 for the correction", "known_error": "Seven anion vacancies' levels were 0.5 eV from measured ones on average."}, "notes": ["Charges from +3 to +1 were calculated, in a supercell of 128 atoms whose images lie 11.0 Å apart. There, at one mean-value k-point, away from Γ, VASP relaxed nine defect structures with PBEsol, and then, with r²SCAN, the best at each charge that the defect held. A relaxation stops, often at its first step in the second functional, once it is predicted to gain under 4 meV more in the first or 8 meV in the second, and that gain is counted. One that runs out of steps may have up to 50 meV left. The size correction (after Kumagai and Oba) uses a static permittivity of 6.5 to 9.2 by axis.", "The remaining notes are on the crystal's structure and ground state.", "The gap in r²SCAN is typically 20 to 30% too narrow, by our tests."], "caution": "Some of these results are doubtful; see the notes after them.", "structure": {"cell": {"a": 7.189, "b": 4.139, "c": 13.622}, "sites": [["Cs", "4c", 0.1084, 0.25, 0.1444], ["N", "4c", 0.3574, 0.25, 0.8934], ["H", "4c", 0.2658, 0.25, 0.8331], ["H", "4c", 0.4895, 0.25, 0.8639], ["H", "8d", 0.1698, 0.545, 0.4361], ["F", "4c", 0.1365, 0.25, 0.7398], ["F", "4c", 0.2593, 0.25, 0.4984]], "relaxed_in": "r²SCAN", "starting_structure": "a calculated one from the Materials Project"}, "values": {"host_band_gap_eV": 7.72, "stable_charges": null, "transition_levels": [{"charges": "+3/+1", "above_valence_band_eV": null, "below_conduction_band_eV": null}, {"charges": "+1/0", "above_valence_band_eV": null, "below_conduction_band_eV": null}]}, "ground_state": {"method": "r²SCAN", "program": "our DFT code", "energy_above_hull_meV_per_atom": 0, "magnetic_order": "none"}, "notes_on_the_results": {"notes": ["VASP then ran HSE06 on three of the defect's structures and on the perfect cell, with the atoms held. Those are the states that were stable in r²SCAN or might become so, and the hybrid hasn't tested any other charge. The valence-band top is the perfect cell's highest level, moved by r²SCAN's step from its k-point to the true top, and the gap of 7.7 eV is HSE06's by our DFT code.", "The study in r²SCAN has these doubts. At a charge of +2 the electron is loosely trapped. In our tests such ones came out up to 1.1 eV deeper than in HSE06, so that charge's energy and levels aren't settled. That charge may be the lowest in mid-gap, so the energy there isn't settled. A separate search, for the crystal's doping limits, found this defect lower, with a formation energy at the valence-band top of 6.65 eV at a charge of −1. So which charges are stable isn't settled, nor is any level or energy that this undercuts. The hybrid ran only on its structures, so a level beside a charge of +1, 0 and −1 isn't settled here either.", "As the Fermi level rises through the gap, the defect's charge seems to go from +3 to +1, then 0. (+3/+1) isn't settled, and came out 3.89 eV above the valence-band top and 3.83 eV below the conduction-band bottom. It takes more than one electron at once (negative U), and there the charge +2 lies 1.11 eV higher. (+1/0) isn't settled: at a charge of 0, its electron might trap itself in so polar a crystal, and no distortion that would trap it was calculated. It isn't known whether the defect can turn negative.", "Counting from the valence-band top, the study from r²SCAN's energies, in the same gap, has (+3/+2) at 3.30 eV; (+2/+1) unsettled at 4.22 eV; (+1/0) not settled. That study's energy at a charge of +2 isn't plain r²SCAN's, whose self-interaction tends to spread a carrier. The trapped electron's energy is taken from its orbital, as calculated in the same structure without that carrier. Not all of that study's levels are settled.", "At a charge of +3, one F atom nearby moves 1.8 Å towards the site, and then has 1 H at 1.08 Å, while one other F atom moves 1.3 Å towards the site. At a charge of +1, one H atom nearby moves 1.1 Å, into the empty site, and then has 3 H at 1.11 to 1.29 Å, while one other H atom moves 0.8 Å away from the site.", "With self-interaction taken out, the study in r²SCAN traps an electron 4.42 eV from the conduction-band bottom, at a charge of +2. Methods can differ by half an eV or more on such a carrier, even on one structure.", "At a charge of +1 it has in effect become H on N's site beside a vacancy of H. No barrier to that change was calculated, so a plain vacancy may persist, with other levels. Only the nearest neighbours are listed, so longer bonds may be left out.", "HSE06 often makes so wide a gap too narrow, by a few tenths of an eV or, in the widest, by over 2 eV, so levels may lie further from one edge or both than is given, and one just inside the true gap may be missed."]}, "run_times": {"this_property": ["Our DFT code, r²SCAN single point (32 atoms, 24 k-points): 13 s on 4 vCPUs (AMD EPYC).", "Our DFT code, r²SCAN single point (32 atoms, 96 k-points): 8 s on 16 vCPUs (AMD EPYC).", "Our DFT code, HSE06 single point with band energies (32 atoms, 18 k-points, bands at 1 k-point): 39 s on 16 vCPUs (AMD EPYC).", "Our DFT code, r²SCAN single point with band energies (32 atoms, 48 k-points, bands at 4 k-points): 22 s on 4 vCPUs (AMD EPYC).", "Our DFT code, r²SCAN DFPT Γ-point phonons, permittivity and Born charges with their ground state (32 atoms, 24 k-points, further k-points of its own for the field's response): 57 s on 16 vCPUs (AMD EPYC).", "pydefect, finite-size charge corrections, 25 runs: 2 to 11 s each on 4 vCPUs (AMD EPYC), summing to 88 s.", "Its runs, timed or not, include those on the perfect crystal, and the semilocal search for the defect's structures."]}}